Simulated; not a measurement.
{"formula": "Ti3S4", "space_group": "P6_3/m", "property": "electron–phonon coupling and superconductivity", "method": {"name": "Harmonic phonons and their coupling to the electrons by linear response in r²SCAN, without spin–orbit coupling, and then the isotropic Eliashberg equations, with an assumed μ* of 0.13, the conventional value (arXiv:cond-mat/9604124), which we take at the phonons' root mean square energy", "program": "dft", "known_error": "In our tests on 39 superconductors it gave 0.3 to 5.5 times the measured transition temperature, and typically 1.3 times, on 20 its λ was typically 1.5 times the value inferred from experiment, and a few metals that hardly superconduct, or don't, got transitions of up to 12 K."}, "notes": ["The mesh of phonons stands for a supercell 14 Å wide. The electrons' smearing of 0.4 eV, with which the phonons were calculated, can hide a weak charge-density wave. For the sums over the Fermi surface, the phonons and their coupling were interpolated onto a much denser mesh.", "A transition temperature of zero means that none was found down to 0.1 K."], "caution": "The crystal's structure or ground state is in some doubt; see the notes after the results.", "values": {"electron_phonon_coupling_lambda": 0.22, "lambda_by_the_element_that_moves": {"Ti": 0.12, "S": 0.1}, "three_lowest_branches_share_of_lambda_percent": 10, "most_strongly_coupled_share_of_the_zone_that_gives_half_of_lambda_percent": 36, "superconducting_temperature_K": 0.0, "superconducting_temperature_at_other_mu_star_K": {"0.10": 0, "0.16": 0}, "superconducting_temperature_anisotropic_K": 0.0, "sommerfeld_coefficient_with_phonon_enhancement_mJ_per_K2_per_mol_of_formula_units": 5.4, "states_of_both_spins_at_fermi_level_per_eV_per_atom": 0.27, "plasma_energy_eV": 1.8, "root_mean_square_fermi_speed_1e6_m_per_s": 0.3, "coupling_weighted_logarithmic_mean_phonon_energy_meV": 26, "coupling_weighted_root_mean_square_phonon_energy_meV": 29, "lambda_times_mean_square_phonon_energy_meV2": 190, "phonon_energy_below_which_half_of_lambda_lies_meV": 24, "highest_phonon_energy_meV": 50}, "structure": {"cell": {"a": 9.475, "c": 3.412}, "sites": [["Ti", "6h", 0.4867, 0.1337, 0.25], ["S", "2c", "1/3", "2/3", 0.25], ["S", "6h", 0.3578, 0.3091, 0.25]], "relaxed_in": "r²SCAN", "starting_structure": "a guess, made by putting other elements into another crystal's structure, and relaxing or resizing it with learned potentials"}, "ground_state": {"method": "r²SCAN", "program": "dft", "energy_above_hull_meV_per_atom": 0, "magnetic_order": "none"}, "notes_on_the_results": {"notes": ["With an eighth of the points on the mesh for the Fermi surface, λ comes out 23% lower. That is usually mostly the coarser mesh's own error, and no error bar. The full mesh's density of states is within 3% of the converged one. The phonons' own mesh wasn't refined.", "The remaining notes are on the crystal's structure and ground state.", "Only estimates put some other structures of this formula higher, so one may still be lower. They rest partly on a stored DFT result in the DFT code's r²SCAN+rVV10, shifted by a fit to the scale of the DFT code's r²SCAN, and partly on a structure that a learned potential relaxed, and DFT didn't."]}, "run_times": {"this_property": ["r²SCAN single point (14 atoms, 63 k-points): 7 s on 4 vCPUs (Intel Xeon 6975P-C).", "r²SCAN single point (14 atoms, 405 k-points): 6 s on 16 vCPUs (AMD EPYC).", "r²SCAN relaxation (14 atoms, 176 k-points, 2 steps): 12 s on 4 vCPUs (Intel Xeon 6975P-C).", "r²SCAN DFPT electron–phonon coupling with its ground state, Boltzmann resistivity and Eliashberg equations (14 atoms, 128 k-points, 16-point q-mesh, 3,456-point fine k- and q-mesh): 14 h on 60 vCPUs (Intel Xeon).", "Together these used 862 vCPU-hours."]}}